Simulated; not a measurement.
{"formula": "Ba3Sb2O6", "space_group": "P-1", "property": "Seebeck coefficient against doping and temperature", "of": {"carriers": "holes"}, "method": {"name": "Boltzmann equation at a constant relaxation time, on HSE06's bands with spin–orbit coupling, as our own script fitted them to its levels and r²SCAN's", "program": "The DFT code and BoltzTraP2 26.3.1", "known_error": "In our only tests with gaps over 1 eV in r²SCAN, on three oxides and TiCoSb, whose gaps reach 2.2 eV, it fell short of all 14 measured coefficients, typically by a third. Our checks add no k-points between the lines that a note describes, so a value can occasionally be off by several times what they show, above all where many bands cross near an edge, as in a supercell."}, "notes": ["Each mass is that of one parabolic band with as many holes and the same conductivity or Seebeck coefficient.", "The values without an axis are for grains of all orientations side by side. In so low a symmetry the axes are the conductivity's principal ones, which are found anew at each doping and temperature.", "While one sign of carrier conducts, the coefficient depends on how the relaxation time changes with energy, and not on its length. The second set of values has scattering in proportion to the density of states, which in doped crystals missed measurements by more, nearly always falling short, and sometimes had the wrong sign.", "The highest power factor is sought among the dopings of 10¹⁷ to 10²¹ per cm³ that give the coefficient the carriers' own sign, and leave the Fermi level within 0.5 eV of the gap.", "Doping only moves the Fermi level in the static crystal's bands, which is crude at 10²¹ per cm³. Phonon drag and polarons are left out, and whether the crystal can be so doped or so heated isn't calculated.", "The remaining notes are on the crystal's structure and ground state.", "The gap in r²SCAN is typically 20 to 30% too narrow, by our tests."], "caution": "Some of these results are doubtful; see the notes after them.", "values": {"net_doping_per_cm3": [1e+18, 1e+19, 1e+20, 1e+21], "seebeck_coefficient_microvolt_per_K": {"300 K": [649, 450, 254, 61], "600 K": [686, 488, 288, 71], "900 K": [701, 503, 303, 89]}, "seebeck_coefficient_with_scattering_by_density_of_states_microvolt_per_K": {"300 K": [602, 405, 212, 65], "600 K": [679, 480, 283, 86], "900 K": [703, 505, 306, 99]}, "seebeck_coefficient_by_axis_microvolt_per_K": {"best conducting": {"300 K": [655, 457, 260, 58], "600 K": [685, 486, 286, 66], "900 K": [694, 496, 296, 77]}, "second": {"300 K": [637, 439, 243, 63], "600 K": [685, 486, 287, 76], "900 K": [704, 506, 306, 97]}, "third": {"300 K": [660, 461, 266, 65], "600 K": [692, 494, 294, 75], "900 K": [714, 515, 315, 106]}}, "conductivity_over_relaxation_time_1e18_per_ohm_m_s": {"300 K": [0.0034, 0.033, 0.31, 2.0], "600 K": [0.0019, 0.019, 0.18, 1.3], "900 K": [0.0013, 0.013, 0.13, 0.95]}, "conductivity_over_relaxation_time_by_axis_1e18_per_ohm_m_s": {"best conducting": {"300 K": [0.0046, 0.046, 0.43, 2.8], "600 K": [0.0026, 0.026, 0.25, 1.8], "900 K": [0.0018, 0.018, 0.18, 1.3]}, "second": {"300 K": [0.004, 0.039, 0.37, 2.1], "600 K": [0.0021, 0.021, 0.2, 1.4], "900 K": [0.0015, 0.015, 0.15, 1.1]}, "third": {"300 K": [0.0015, 0.015, 0.14, 0.99], "600 K": [0.00091, 0.0091, 0.088, 0.63], "900 K": [0.00067, 0.0067, 0.066, 0.49]}}, "fermi_level_below_the_valence_band_top_eV": {"300 K": [-0.15, -0.09, -0.02, 0.06], "600 K": [-0.34, -0.22, -0.1, 0.04], "900 K": [-0.55, -0.37, -0.19, 0.02]}, "conductivity_mass_in_electron_masses": {"300 K": [8.4, 8.4, 9.0, 14], "600 K": [15, 15, 16, 22], "900 K": [21, 21, 22, 30]}, "seebeck_mass_in_electron_masses": {"300 K": [3.3, 3.3, 3.3, 2.1], "600 K": [2.2, 2.2, 2.1, 1.2], "900 K": [1.7, 1.7, 1.6, 1.1]}, "highest_power_factor_over_relaxation_time_1e10_W_per_m_K2_s": {"300 K": 2.3, "600 K": 1.8, "900 K": 1.5}, "doping_at_that_power_factor_per_cm3": {"300 K": 2e+20, "600 K": 3e+20, "900 K": 3e+20}, "seebeck_coefficient_at_that_power_factor_microvolt_per_K": {"300 K": 187, "600 K": 203, "900 K": 200}, "gap_of_these_bands_eV": 3.78}, "structure": {"cell": {"a": 6.166, "b": 9.799, "c": 12.159, "alpha": 105.02, "beta": 90.39, "gamma": 107.98}, "sites": [["Ba", "1a", 0, 0, 0], ["Ba", "2i", 0.1498, 0.2753, 0.7886], ["Ba", "2i", 0.2201, 0.3971, 0.2041], ["Ba", "2i", 0.3893, 0.7895, 0.4392], ["Ba", "2i", 0.4866, 0.966, 0.7996], ["Sb", "2i", 0.0453, 0.0986, 0.3777], ["Sb", "2i", 0.2387, 0.4956, 0.583], ["Sb", "2i", 0.3167, 0.6644, 0.9936], ["O", "2i", 0.0102, 0.5654, 0.3223], ["O", "2i", 0.0276, 0.1108, 0.22], ["O", "2i", 0.0664, 0.7487, 0.012], ["O", "2i", 0.2056, 0.9514, 0.3455], ["O", "2i", 0.2663, 0.0384, 0.6386], ["O", "2i", 0.3776, 0.7082, 0.6556], ["O", "2i", 0.3907, 0.68, 0.1516], ["O", "2i", 0.4353, 0.4184, 0.6584], ["O", "2i", 0.4365, 0.1616, 0.0205]], "relaxed_in": "r²SCAN", "starting_structure": "a measured one from the Crystallography Open Database"}, "ground_state": {"method": "r²SCAN", "program": "dft", "energy_above_hull_meV_per_atom": 0, "magnetic_order": "none"}, "notes_on_the_results": {"notes": ["The holes are so heavy that they may hop rather than move in bands, which the calculation assumes.", "The bands are r²SCAN's, corrected by a fit to HSE06's own levels at 34 k-points. Near the edges the fit misses a point that is left out of it by about 4 meV, on average.", "The bands have a gap of 3.78 eV, against a gap of 3.17 eV in r²SCAN with spin–orbit coupling.", "Within 0.3 eV of their top, the valence bands have maxima at the zone-boundary point k = (0, 0, 0.5) (one valley). Here k is in the reciprocal axes of the conventional cell. Valleys with a barrier of under 15 meV between them count as one. Where two bands cross, the interpolation can make the crossing look like a valley.", "The sums count the calculated bands' states within 1.2 eV of the band edges, with BoltzTraP2's limit on the Fermi function's argument (fd._FD_XMAX) set to 60. For the second set, our script finds the mean squared velocity at each energy in bins of 0.005 meV, on up to eight randomly shifted k-meshes.", "BoltzTraP2 interpolated the bands from 381 k-points that symmetry leaves distinct, and misses further points near the edges by about 3 meV. The crystal's lattice planes lie up to 11.7 Å apart, so each k-point near a band edge was put on a line of 12 across the zone, at right angles to those planes. As a check, the sums were repeated with lines of half as many, and with a Fourier series that is smoother from one line to the next, each time with other random shifts. That changes the given tables of Seebeck coefficients and conductivities by 1% or less, with a coefficient's size taken as at least 86 μV/K and at most 500."]}, "run_times": {"this_property": ["r²SCAN+SOC single point with band energies, 6 runs (33 atoms, 18 k-points): from 30 s (bands at 4 k-points) to 90 s (bands at 43 k-points) on 16 vCPUs (AMD EPYC), summing to 6.5 min.", "Gaussian-process model of a hybrid's correction to the bands, 3 runs: 2 s each on 4 vCPUs (Intel Xeon), summing to 6 s.", "HSE06+SOC single point with band energies, 5 runs (33 atoms, 6 k-points, bands at 6 k-points, light settings): 1.7 to 2.7 min each on 32 vCPUs (AMD EPYC), summing to 11 min.", "r²SCAN+SOC single point with band energies, 5 runs (33 atoms, 18 k-points, bands at 49 k-points): 2.7 to 11 min each on 16 vCPUs (Intel Xeon), summing to 26 min.", "BoltzTraP2, band interpolation and Boltzmann transport, 3 runs (33 atoms, 14 bands): from 15 s (381 irreducible k-points) to 17 s (192 irreducible k-points) on 4 vCPUs (Intel Xeon), summing to 48 s.", "BoltzTraP2, band interpolation and search for valleys (33 atoms, 14 bands, 142 irreducible k-points): 2 s on 4 vCPUs (Intel Xeon).", "Together these used 15 vCPU-hours."]}}